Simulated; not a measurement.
{"formula": "GaVO4", "space_group": "I-4", "property": "elastic stiffness", "method": {"name": "r²SCAN, from the stresses under strains of about 1% with the atoms relaxed, at 0 K", "program": "dft", "known_error": "In our tests of r²SCAN on semiconductors and insulators without moments, the bulk modulus was typically 6% from the measured one (167 crystals), and the shear modulus 4%, mostly too high (57)."}, "notes": ["The constants are the independent ones, in Voigt's notation, with x along a and y in the plane of a and b.", "The first three moduli are a polycrystal's, as Hill's means of Reuss's and Voigt's bounds, and they give the sound speeds and the Debye temperature. The hydrostatic bulk modulus is a single crystal's, in the limit of zero pressure. The minimum conductivity is Cahill's estimate of what vibrations alone would carry in the same solid fully disordered, at high temperature, and isn't the crystal's.", "An elastically stable crystal can still have unstable vibrations.", "The remaining notes are on the crystal's structure and ground state.", "In our tests on thirteen oxides of pentavalent V, the gap in r²SCAN was from 13% narrower than the measured one to 30% wider, and more often wider."], "caution": "Some of these results are doubtful; see the notes after them.", "structure": {"cell": {"a": 5.391, "c": 8.034}, "sites": [["Ga", "2a", 0, 0, 0], ["V", "2c", 0, 0.5, 0.25], ["O", "8g", 0.0981, 0.2597, 0.1292]], "relaxed_in": "r²SCAN", "starting_structure": "a calculated one, made by putting other elements into a structure from the Materials Project or the Crystallography Open Database and relaxing it with the learned potential PET-OMat"}, "values": {"bulk_modulus_GPa": 9.4, "shear_modulus_GPa": 9.9, "young_modulus_GPa": 22.0, "poisson_ratio": 0.11, "elastically_stable": true, "elastic_constants_GPa": {"C11": 31.9, "C12": -15.8, "C13": 6.5, "C33": 39.2, "C44": 5.2, "C66": 12.9, "C16": -2.7}, "density_g_per_cm3": 2.63, "hydrostatic_bulk_modulus_GPa": 8.0, "bulk_modulus_bounds_GPa": [8.0, 10.8], "shear_modulus_bounds_GPa": [8.1, 11.7], "universal_anisotropy_index": 2.6, "bulk_over_shear_modulus": 0.95, "young_moduli_along_x_y_z_GPa": [21.5, 21.5, 34.0], "linear_compressibilities_along_x_y_z_per_TPa": [59.8, 59.8, 5.67], "longitudinal_sound_speed_km_per_s": 2.93, "transverse_sound_speed_km_per_s": 1.94, "mean_sound_speed_km_per_s": 2.12, "debye_temperature_K": 235, "minimum_lattice_thermal_conductivity_W_per_m_K": 0.52}, "ground_state": {"method": "r²SCAN", "program": "dft", "energy_above_hull_meV_per_atom": 37, "magnetic_order": "none"}, "notes_on_the_results": {"notes": ["The crystal is so anisotropic that its polycrystal's moduli are only a rough guide.", "The remaining notes are on the crystal's structure and ground state.", "The crystal lies 37 meV per atom above another structure of this formula, one built by analogy with a form of InVO₄, in space group Cmcm."]}, "run_times": {"this_property": ["r²SCAN relaxation in a fixed cell for the elastic constants, 4 runs (6 atoms, 6×6×6 k-mesh, 5 steps): 13 to 20 s each on 16 vCPUs (AMD EPYC), summing to 64 s.", "r²SCAN relaxation in a fixed cell for the elastic constants (6 atoms, 6×6×6 k-mesh, 1 step): 8 s on 4 vCPUs (AMD EPYC).", "Together these used 18 vCPU-minutes."]}}